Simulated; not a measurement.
{"formula": "GeB4O7", "space_group": "Pmn2_1", "property": "Seebeck coefficient against doping and temperature", "of": {"carriers": "electrons"}, "method": {"name": "Boltzmann equation at a constant relaxation time, on HSE06's bands with spin–orbit coupling, as our own script fitted them to its levels and r²SCAN's", "program": "The DFT code and BoltzTraP2 26.3.1", "known_error": "In our only tests with gaps over 1 eV in r²SCAN, on three oxides and TiCoSb, whose gaps reach 2.2 eV, it fell short of all 14 measured coefficients, typically by a third. Our checks add no k-points between the lines that a note describes, so a value can occasionally be off by several times what they show, above all where many bands cross near an edge, as in a supercell."}, "notes": ["Each mass is that of one parabolic band with as many electrons and the same conductivity or Seebeck coefficient.", "The values without an axis are for grains of all orientations side by side.", "While one sign of carrier conducts, the coefficient depends on how the relaxation time changes with energy, and not on its length. The second set of values has scattering in proportion to the density of states, which in doped crystals missed measurements by more, nearly always falling short, and sometimes had the wrong sign.", "The highest power factor is sought among the dopings of 10¹⁷ to 10²¹ per cm³ that give the coefficient the carriers' own sign, and leave the Fermi level within 0.5 eV of the gap.", "Doping only moves the Fermi level in the static crystal's bands, which is crude at 10²¹ per cm³. Phonon drag and polarons are left out, and whether the crystal can be so doped or so heated isn't calculated.", "The remaining notes are on the crystal's structure and ground state.", "The gap in r²SCAN is typically 20 to 30% too narrow, by our tests."], "values": {"net_doping_per_cm3": [1e+18, 1e+19, 1e+20, 1e+21], "seebeck_coefficient_microvolt_per_K": {"300 K": [-472, -277, -109, -21], "600 K": [-563, -366, -179, -48], "900 K": [-616, -418, -226, -75]}, "seebeck_coefficient_with_scattering_by_density_of_states_microvolt_per_K": {"300 K": [-425, -232, -73, 4], "600 K": [-511, -314, -132, -5], "900 K": [-560, -362, -171, -19]}, "seebeck_coefficient_by_axis_microvolt_per_K": {"a": {"300 K": [-475, -280, -112, -8], "600 K": [-567, -370, -182, -34], "900 K": [-616, -418, -224, -62]}, "b": {"300 K": [-471, -276, -108, -27], "600 K": [-562, -365, -179, -55], "900 K": [-617, -419, -228, -81]}, "c": {"300 K": [-471, -276, -107, -26], "600 K": [-561, -364, -177, -53], "900 K": [-615, -417, -226, -80]}}, "conductivity_over_relaxation_time_1e18_per_ohm_m_s": {"300 K": [0.032, 0.32, 3.1, 21], "600 K": [0.03, 0.3, 2.9, 20], "900 K": [0.028, 0.27, 2.7, 19]}, "conductivity_over_relaxation_time_by_axis_1e18_per_ohm_m_s": {"a": {"300 K": [0.029, 0.28, 2.8, 19], "600 K": [0.028, 0.27, 2.7, 18], "900 K": [0.025, 0.25, 2.5, 17]}, "b": {"300 K": [0.031, 0.31, 2.9, 21], "600 K": [0.029, 0.29, 2.8, 20], "900 K": [0.026, 0.26, 2.6, 19]}, "c": {"300 K": [0.037, 0.36, 3.5, 24], "600 K": [0.034, 0.34, 3.2, 23], "900 K": [0.031, 0.31, 3.0, 22]}}, "fermi_level_above_the_conduction_band_bottom_eV": {"300 K": [-0.08, -0.01, 0.08, 0.36], "600 K": [-0.21, -0.09, 0.06, 0.35], "900 K": [-0.37, -0.19, 0.01, 0.33]}, "conductivity_mass_in_electron_masses": {"300 K": [0.88, 0.88, 0.92, 1.3], "600 K": [0.94, 0.94, 0.97, 1.4], "900 K": [1.0, 1.0, 1.1, 1.5]}, "seebeck_mass_in_electron_masses": {"300 K": [0.85, 0.85, 0.86, 0.69], "600 K": [0.86, 0.86, 0.86, 0.81], "900 K": [0.86, 0.86, 0.86, 0.86]}, "highest_power_factor_over_relaxation_time_1e10_W_per_m_K2_s": {"300 K": 3.7, "600 K": 9.6, "900 K": 15}, "doping_at_that_power_factor_per_cm3": {"300 K": 7e+19, "600 K": 2e+20, "900 K": 3e+20}, "seebeck_coefficient_at_that_power_factor_microvolt_per_K": {"300 K": -132, "600 K": -146, "900 K": -156}, "gap_of_these_bands_eV": 5.6}, "structure": {"cell": {"a": 10.705, "b": 4.404, "c": 4.212}, "sites": [["Ge", "2a", 0, 0.1745, 0], ["B", "4b", 0.1227, 0.6724, 0.3801], ["B", "4b", 0.2496, 0.8264, 0.8468], ["O", "2a", 0, 0.7861, 0.2727], ["O", "4b", 0.135, 0.3509, 0.2941], ["O", "4b", 0.1413, 0.7128, 0.7086], ["O", "4b", 0.2215, 0.8655, 0.2027]], "relaxed_in": "r²SCAN", "starting_structure": "a calculated one from the Alexandria database"}, "ground_state": {"method": "r²SCAN", "program": "dft", "energy_above_hull_meV_per_atom": 33, "magnetic_order": "none"}, "notes_on_the_results": {"notes": ["The bands are r²SCAN's, corrected by a fit to HSE06's own levels at 38 k-points. Near the edges the fit misses a point that is left out of it by about 2 meV, on average.", "The bands have a gap of 5.60 eV, against a gap of 4.73 eV in r²SCAN with spin–orbit coupling.", "Within 0.3 eV of their bottom, the conduction bands have minima at Γ (one valley).", "The sums count the calculated bands' states within 1.2 eV of the band edges, with BoltzTraP2's limit on the Fermi function's argument (fd._FD_XMAX) set to 60. For the second set, our script finds the mean squared velocity at each energy in bins of 0.005 meV, on up to eight randomly shifted k-meshes.", "BoltzTraP2 interpolated the bands from 686 k-points that symmetry leaves distinct, and misses further points near the edges by about 1 meV. The crystal's lattice planes lie up to 10.7 Å apart, so each k-point near a band edge was put on a line of 16 across the zone, at right angles to those planes. As a check, the sums were repeated with lines of half as many, and with a Fourier series that is smoother from one line to the next, each time with other random shifts. That changes the given tables of Seebeck coefficients and conductivities by 4% or less, with a coefficient's size taken as at least 86 μV/K and at most 500."]}, "run_times": {"this_property": ["r²SCAN+SOC single point with band energies, 6 runs (24 atoms, 60 k-points): from 13 s (bands at 8 k-points) to 50 s (bands at 81 k-points) on 16 vCPUs (AMD EPYC), summing to 2.6 min.", "Gaussian-process model of a hybrid's correction to the bands, 3 runs: 1 to 2 s each on 4 vCPUs (AMD EPYC), summing to 4 s.", "HSE06+SOC single point with band energies, 2 runs (24 atoms, 18 k-points, light settings): 2.0 min (bands at 12 k-points) and 2.3 min (bands at 18 k-points) on 16 vCPUs (AMD EPYC).", "r²SCAN+SOC single point with band energies, 5 runs (24 atoms, 60 k-points, bands at 107 k-points): 66 s to 2.1 min each on 16 vCPUs (Intel Xeon), summing to 9.0 min.", "BoltzTraP2, band interpolation and Boltzmann transport, 3 runs (24 atoms, 12 bands): from 41 s (381 irreducible k-points) to 49 s (686 irreducible k-points) on 4 vCPUs (AMD EPYC), summing to 2.3 min.", "BoltzTraP2, band interpolation and search for valleys (24 atoms, 12 bands, 157 irreducible k-points): 6 s on 4 vCPUs (AMD EPYC).", "Together these used 4.4 vCPU-hours."]}}